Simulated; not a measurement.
{"property": "core-level binding energies and their shifts (XPS)", "surface": "Ir(111), with a quarter layer of O in fcc hollows (2×2)", "species": "SiH2(NMe2)2 (bis(dimethylamino)silane), after a reaction on the surface. It is split into C4H12N2Si (bonded to the surface's Ir and O), H (bonded to the surface's O) and H (bonded to the surface's Ir). Within the adsorbate 2 Si–H bonds opened. Within the slab 2 Ir–O bonds opened.", "structure_from": "r²SCAN+rVV10 in our DFT code relaxed it, after a search with a learned potential. That search was for the whole adsorbate and met this product on the way, so other products may lie lower, and the barrier to it wasn't calculated. In that functional it lies at -4.82 eV from the clean slab and the free adsorbate.", "series": ["Core levels of the products of the adsorption of the dimethylaminosilanes on Ir(111), with a quarter layer of O in fcc hollows (2×2), changing the number of amino groups", "Core levels of the products of the adsorption of the disubstituted silanes, SiH2X2, on Ir(111), with a quarter layer of O in fcc hollows (2×2), changing the group X"], "slab": "The slab was cut from the bulk crystal, with 4 atomic layers. The lowest 2 are held at the bulk's places. Here its cell has 64 Ir, 4 O, Si, 14 H, 4 C and 2 N in all, on 1.02 nm², which makes 0.98 of the added species per nm².", "definition": "A binding energy is the energy that takes one electron out of that atom's core shell, with the other electrons relaxed and the nuclei held, as in the main line of an X-ray photoelectron spectrum (XPS). It counts from the Fermi level. For a shift from a gas, the clean face's work function is added. A shift is this line less the other, so that a positive one is a higher binding energy. Its initial-state part is the change in the depth of the shell's Kohn–Sham level without a hole, and its final-state part is the rest, which is negative where the hole is better screened. Satellites, multiplets and vibrations are left out.", "method": "Plane-wave PAW DFT in VASP 6.6.1, in r²SCAN, RPBE and PBEsol, all on that one structure, with a cutoff of 450 eV, real-space projectors, Gaussian smearing of 0.15 eV, a shifted 3×3 mesh, and the Coulomb kernel cut off across the vacuum. The PAW files are Ir, O, Si_GW, H, C and N_GW. Each energy is the difference of two self-consistent total energies, with and without the hole (ΔSCF). The hole is spherical and has no spin, and the rest of the core is frozen. The runs have no spin. The electron goes to the Fermi level. Our own classical correction, for a charge and its mirror image with the calculated dipole, takes out the repulsion of the hole's periodic images. Charges are Bader's, from critic2, and count the hole's own. They're only a rough guide to a shift, since a hole makes its atom's basin swell, and the border between two atoms of one element moves easily. So a species' gain of Bader electrons overstates what the hole draws from the slab, most of all where its atom is bonded to the surface. A bond here is a distance within about 0.4 Å of the sum of two covalent radii. For H that is 0.3 Å, so a line's fragment may be named without an H that bridges to the surface.", "scale": "The calculation gives only differences, so each functional is made to match one measured line of each element, which no shift depends on: Si 2p3/2 at 107.1 eV in SiH4 gas (our estimate from the 107.3 eV that Ozaki et al., 2016 give for Si 2p, which we take for the doublet's centre); N 1s at 405.52 eV in NH3 gas (as given by Jana and Herbert, 2023); C 1s at 290.84 eV in CH4 gas (as given by Wang and Chong, 2025); Ir 4f7/2 at 60.8 eV from the Fermi level in iridium (as given by the X-Ray Data Booklet); O 1s at 539.9 eV in H2O gas (as given by Ozaki et al., 2016).", "known_errors": "Our lab check was on faces of metals, clean and with atoms or small molecules. r²SCAN missed 19 measured shifts of the substrate's own top atoms by 0.07 eV on average, or 20% of their mean size (RPBE by 0.06 eV and PBEsol by 0.06 eV), and by 0.1 at most, and had the right sign in 15 of the 15 of 0.2 eV or more. It missed 34 binding energies by 0.20 eV on average, or 0.05% (RPBE by 0.26 eV and PBEsol by 0.27 eV), and by 0.7 at most. In a change of those from one species or surface to another it missed by 0.29 eV, or 23% of the changes' mean size. That met our own marks. It had no case like this one, with such a species on this sort of substrate, so these values' errors may be larger. On the molecules by which we chose the PAW files, r²SCAN's shifts differed on average from those of all-electron PySCF, whose whole core relaxes, by 0.18 eV for Si (7%; 6 molecules; 0.11 eV in the final-state part alone), 0.04 eV for N (1%; 8 molecules; 0.02 eV in the final-state part alone), 0.05 eV for C (1%; 10 molecules; 0.03 eV in the final-state part alone) and 0.03 eV for O (2%; 8 molecules; 0.05 eV in the final-state part alone). No all-electron calculation has tested the frozen core of Ir. In tests on Al, Cu or Ru, a line moved by 0.02 eV on average and 0.07 at most with the holes twice as far apart, at the same coverage (6 holes, in PBEsol); by 0.01 eV on average and 0.02 at most with a finer k-mesh (6 holes, in PBEsol); by 0.04 eV on average and 0.14 at most with a cutoff of 600 eV and exact projectors (6 holes, in r²SCAN). At the top of a tall species the holes' distance moved one by 0.11 eV. No thicker slab of a metal was tested. No shift of a surface species from a free molecule was checked against measurements, and such a one also has the error of the face's vacuum level. The lines are for this coverage, and include the field of the species in the other cells. In three PBEsol tests outside metals, a quarter of the coverage moved a line by 0.14 to 0.37 eV, or 14 to 27% of the species' change to the vacuum level. A line also depends on its structure: bonds 0.02 Å shorter moved one molecule's Hf 4f by 0.22 eV.", "substrate": {"about": "Its own lines are of a hole in a supercell of 64 atoms of the bulk crystal, at the slab's calculated lattice. The scales' crystals have lattices of their own, so even a pure metal's line can differ a little from the one that sets its scale.", "binding_energy_eV": {"Ir 4f7/2": {"r²SCAN": 60.81, "RPBE": 60.81, "PBEsol": 60.81}}, "clean_face's_work_function_eV": {"r²SCAN": 5.71, "RPBE": 5.47, "PBEsol": 5.73}, "work_function_with_the_species_in_r²SCAN_eV": 4.22}, "lines": [{"line": "Si 2p3/2", "atom": "Si1", "which_is": "Si in C4H12N2Si, bonded to 2 N, and to O and Ir of the surface", "atoms_like_it_with_itself": 1, "bond_lengths_ang": {"N": [1.71, 1.83], "surface O": [1.7], "surface Ir": [2.3]}, "height_over_the_clean_face's_outermost_heavy_atom_ang": 1.0, "binding_energy_eV": {"r²SCAN": 100.8, "RPBE": 100.82, "PBEsol": 100.79}, "shifts": [{"from": "free SiH2(NMe2)2's Si bonded to 2 H and 2 N", "eV": {"r²SCAN": 0.17, "RPBE": 0.03, "PBEsol": 0.25}, "initial-state_part_in_r²SCAN_eV": 2.71, "final-state_part_in_r²SCAN_eV": -2.54}], "in_r²SCAN": {"bader_charge_without_and_with_the_hole_e": [2.74, 2.14], "species'_gain_of_bader_electrons_with_the_hole": 1.33, "correction_for_the_hole's_images_already_included_eV": -0.03}}, {"line": "N 1s", "atom": "N2", "which_is": "N in C4H12N2Si, bonded to 2 C and Si, and to Ir of the surface", "atoms_like_it_with_itself": 1, "bond_lengths_ang": {"C": [1.48, 1.48], "Si": [1.83], "surface Ir": [2.21]}, "height_over_the_clean_face's_outermost_heavy_atom_ang": 1.0, "binding_energy_eV": {"r²SCAN": 398.8, "RPBE": 398.89, "PBEsol": 399.01}, "shifts": [{"from": "free SiH2(NMe2)2's N bonded to 2 C and Si", "eV": {"r²SCAN": 0.53, "RPBE": 0.42, "PBEsol": 0.59}, "initial-state_part_in_r²SCAN_eV": 3.33, "final-state_part_in_r²SCAN_eV": -2.8}], "in_r²SCAN": {"bader_charge_without_and_with_the_hole_e": [-1.37, -1.27], "species'_gain_of_bader_electrons_with_the_hole": 0.67, "correction_for_the_hole's_images_already_included_eV": -0.03}}, {"line": "C 1s", "atom": "C3", "which_is": "C in C4H12N2Si, bonded to 3 H and N", "atoms_like_it_with_itself": 4, "bond_lengths_ang": {"H": [1.09, 1.1, 1.1], "N": [1.45]}, "height_over_the_clean_face's_outermost_heavy_atom_ang": 3.4, "doubt": "With a hole in every cell the work function is under 2 eV, so the species probably draws too many electrons. In one such test, putting the holes twice as far apart cut those by 30%, and the line by 0.11 eV.", "binding_energy_eV": {"r²SCAN": 285.81, "RPBE": 285.94, "PBEsol": 285.82}, "shifts": [{"from": "free SiH2(NMe2)2's C bonded to 3 H and N", "eV": {"r²SCAN": 0.26, "RPBE": 0.23, "PBEsol": 0.32}, "initial-state_part_in_r²SCAN_eV": 1.63, "final-state_part_in_r²SCAN_eV": -1.37}], "in_r²SCAN": {"bader_charge_without_and_with_the_hole_e": [0.38, -0.77], "species'_gain_of_bader_electrons_with_the_hole": 0.52, "range_of_the_like_atoms'_initial-state_shifts_from_this_one_eV": [-0.25, 0.16], "correction_for_the_hole's_images_already_included_eV": -0.32}}, {"line": "N 1s", "atom": "N4", "which_is": "N in C4H12N2Si, bonded to 2 C and Si", "atoms_like_it_with_itself": 1, "bond_lengths_ang": {"C": [1.45, 1.45], "Si": [1.71]}, "height_over_the_clean_face's_outermost_heavy_atom_ang": 2.4, "binding_energy_eV": {"r²SCAN": 398.22, "RPBE": 398.3, "PBEsol": 398.4}, "shifts": [{"from": "free SiH2(NMe2)2's N bonded to 2 C and Si", "eV": {"r²SCAN": -0.06, "RPBE": -0.17, "PBEsol": -0.02}, "initial-state_part_in_r²SCAN_eV": 1.78, "final-state_part_in_r²SCAN_eV": -1.84}], "in_r²SCAN": {"bader_charge_without_and_with_the_hole_e": [-1.57, -1.33], "species'_gain_of_bader_electrons_with_the_hole": 0.64, "correction_for_the_hole's_images_already_included_eV": -0.16}}, {"line": "Ir 4f7/2", "atom": "Ir5", "which_is": "surface Ir bonded to H and 9 Ir, and to Si of the species", "atoms_like_it_with_itself": 1, "bond_lengths_ang": {"H": [1.78], "Ir": "2.71 to 2.81", "species Si": [2.3]}, "height_over_the_clean_face's_outermost_heavy_atom_ang": -1.1, "binding_energy_eV": {"r²SCAN": 60.44, "RPBE": 60.45, "PBEsol": 60.43}, "shifts": [{"from": "the substrate's own line", "eV": {"r²SCAN": -0.36, "RPBE": -0.36, "PBEsol": -0.38}, "initial-state_part_in_r²SCAN_eV": -0.64, "final-state_part_in_r²SCAN_eV": 0.28}], "in_r²SCAN": {"bader_charge_without_and_with_the_hole_e": [-0.61, -0.71], "correction_for_the_hole's_images_already_included_eV": 0.0}}, {"line": "O 1s", "atom": "O6", "which_is": "surface O bonded to H and Ir, and to Si of the species", "atoms_like_it_with_itself": 1, "bond_lengths_ang": {"H": [0.97], "Ir": [2.34], "species Si": [1.7]}, "height_over_the_clean_face's_outermost_heavy_atom_ang": 1.1, "binding_energy_eV": {"r²SCAN": 531.96, "RPBE": 531.93, "PBEsol": 532.0}, "in_r²SCAN": {"bader_charge_without_and_with_the_hole_e": [-1.39, -0.97], "correction_for_the_hole's_images_already_included_eV": -0.02}}, {"line": "Ir 4f7/2", "atom": "Ir7", "which_is": "surface Ir bonded to H, O and 9 Ir", "atoms_like_it_with_itself": 2, "bond_lengths_ang": {"H": [1.94], "O": [2.06], "Ir": "2.65 to 2.80"}, "height_over_the_clean_face's_outermost_heavy_atom_ang": -1.2, "binding_energy_eV": {"r²SCAN": 60.66, "RPBE": 60.67, "PBEsol": 60.67}, "shifts": [{"from": "the substrate's own line", "eV": {"r²SCAN": -0.15, "RPBE": -0.14, "PBEsol": -0.14}, "initial-state_part_in_r²SCAN_eV": -0.17, "final-state_part_in_r²SCAN_eV": 0.02}], "in_r²SCAN": {"bader_charge_without_and_with_the_hole_e": [0.22, 0.06], "correction_for_the_hole's_images_already_included_eV": 0.0}}, {"line": "Ir 4f7/2", "atom": "Ir8", "which_is": "surface Ir bonded to 9 Ir, and to N of the species", "atoms_like_it_with_itself": 1, "bond_lengths_ang": {"Ir": "2.66 to 2.79", "species N": [2.21]}, "height_over_the_clean_face's_outermost_heavy_atom_ang": -1.2, "binding_energy_eV": {"r²SCAN": 60.75, "RPBE": 60.74, "PBEsol": 60.74}, "shifts": [{"from": "the substrate's own line", "eV": {"r²SCAN": -0.06, "RPBE": -0.07, "PBEsol": -0.07}, "initial-state_part_in_r²SCAN_eV": -0.15, "final-state_part_in_r²SCAN_eV": 0.09}], "in_r²SCAN": {"bader_charge_without_and_with_the_hole_e": [0.12, -0.04], "correction_for_the_hole's_images_already_included_eV": 0.0}}], "agreement_of_the_functionals": {"shifts_whose_sign_they_agree_on": 4, "shifts_whose_sign_they_disagree_on": 0, "other_shifts_within_0.1_eV_of_zero_in_one_or_more": 3, "their_mean_span": "0.10 eV, or 43% of the shifts' mean size"}, "clean_face's_top_atoms'_binding_energies_in_r²SCAN_eV": ["O bonded to 3 Ir, 0.0 Å deep: 530.22", "Ir bonded to O and 9 Ir, 1.2 Å deep: 60.71", "Ir bonded to 9 Ir, 1.3 Å deep: 60.08", "Ir bonded to 12 Ir, 3.4 Å deep: 60.88"], "structure": {"about": "In Å, with z along the outward normal. The atoms with lines are numbered, and the rest of the species and the slab's nearest atoms follow.", "cell_ang": [[10.844, 0.0, 0.0], [-5.422, 9.391, 0.0], [0.0, 0.0, 23.0]], "atoms": ["Si1 0.00 0.00 0.00", "N2 -0.36 1.79 0.09", "C3 0.08 -1.34 2.45", "N4 0.76 -0.54 1.44", "Ir5 0.92 -0.38 -2.08", "O6 -1.61 -0.54 0.12", "Ir7 3.72 -0.43 -2.15", "Ir8 -0.40 1.99 -2.12", "C 2.20 -0.59 1.57", "H -1.00 -1.21 2.39", "H 0.32 -2.40 2.34", "H 0.40 -1.02 3.45", "H 2.59 -1.61 1.42", "H 2.69 0.05 0.84", "H 2.50 -0.26 2.57", "C 0.73 2.53 0.76", "C -1.62 2.19 0.74", "H 1.70 2.23 0.37", "H 0.61 3.61 0.59", "H 0.69 2.32 1.83", "H -2.48 1.69 0.29", "H -1.75 3.28 0.64", "H -1.58 1.93 1.81", "H -1.73 -1.50 0.17", "H 2.22 -1.15 -1.14", "O 3.72 1.19 -0.88", "Ir -1.79 -0.42 -2.21", "Ir -3.12 1.96 -2.24", "Ir 5.02 -2.74 -2.16", "Ir 2.33 1.98 -2.19", "Ir -1.75 4.28 -2.23", "Ir 0.98 4.29 -2.19", "Ir 6.41 -0.39 -2.24", "Ir 3.68 -1.97 -4.36", "Ir 2.37 -2.77 -2.14", "Ir -1.72 2.72 -4.37", "O 6.39 -3.53 -0.87", "Ir 0.98 2.72 -4.36", "Ir -0.37 0.38 -4.37", "Ir 5.03 0.37 -4.41", "Ir -0.42 -2.77 -2.17", "Ir 2.32 0.37 -4.40", "Ir 5.08 1.98 -2.17", "Ir 0.97 -1.96 -4.39", "O 0.96 -3.58 -0.88", "Ir -3.08 -2.76 -2.17"]}, "run_times": ["the ground state of a slab in VASP, in PBEsol and then RPBE and then r²SCAN (89 atoms): 1,901 s on 16 vCPUs (AMD EPYC).", "a core hole of a slab in VASP, in PBEsol and then RPBE and then r²SCAN, 8 runs (89 atoms): 1,648 to 3,194 s each on 16 vCPUs (AMD EPYC, Intel Xeon)."]}